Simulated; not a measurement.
{"formula": "GeSb2Te4", "space_group": "R3m", "property": "doping limits", "method": {"name": "r²SCAN+rVV10 supercells of the charged native defects, at one k-point, corrected for their size, and set against HSE06's band edges", "program": "VASP 6.6.1, with our DFT code for the band edges and the permittivity, and pydefect 0.10.1 for the correction", "known_error": "Where two crystals' limits differed by 0.75 eV or more, the one with the lower value had reached the higher measured carrier density in 26 of 26 p-type pairs, mostly against three oxides, and 36 of 47 n-type ones, and in wide gaps the limits can be too hopeful by 0.7 eV or more."}, "notes": ["A limit is the Fermi level at which the first of these native defects costs nothing, and says nothing of whether a dopant dissolves or is shallow.", "The remaining notes are on the crystal's structure and ground state.", "Without spin–orbit coupling, a narrow gap in r²SCAN+rVV10 of a compound of Sb, Te, Hg or Tl can be too wide as well as too narrow.", "With spin–orbit coupling a gap in r²SCAN+rVV10 is usually too narrow, so it needn't be nearer the real one than the gap without."], "caution": "Some of these results are doubtful; see the notes after them.", "values": {"host_band_gap_eV": 0.4, "p_type_limit_above_valence_band_eV": -0.11, "n_type_limit_below_conduction_band_eV": 0.67, "growth_for_these_limits": "the only one that competing phases leave"}, "structure": {"cell": {"a": 4.223, "c": 42.779}, "sites": [["Ge", "3a", 0, 0, 0], ["Sb", "3a", 0, 0, 0.2422], ["Sb", "3a", 0, 0, 0.4816], ["Te", "3a", 0, 0, 0.1081], ["Te", "3a", 0, 0, 0.3663], ["Te", "3a", 0, 0, 0.6164], ["Te", "3a", 0, 0, 0.8624]], "relaxed_in": "r²SCAN+rVV10", "starting_structure": "a calculated one from the Materials Project"}, "ground_state": {"method": "r²SCAN+rVV10", "program": "our DFT code", "energy_above_hull_meV_per_atom": 17, "magnetic_order": "none"}, "notes_on_the_results": {"notes": ["Its two limits cross in one growth, so at every Fermi level some native defect's formation energy is below zero, and by these energies the crystal would disorder or decompose in that growth.", "The limits are from vacancies of Ge, Sb and Te; interstitial Ge, Sb and Te; the antisites Te on Sb, Te on Ge, Sb on Ge, Ge on Sb, Sb on Te and Ge on Te. Of the sites of Te, only three were calculated. Net charges are in brackets, with any spin. With its electrons paired, each is taken at its usual charges. Unpaired electrons are tried where one of those states has a level for them. A listed state needn't be the defect's stable one anywhere in the gap, and at a high charge may include carriers that the host traps beside it. The supercell has 49 atoms, and its images lie 11.2 Å apart. There, at one mean-value k-point, away from Γ, VASP relaxed 41 defect structures with PBEsol, and then, with r²SCAN+rVV10, each defect's best at each charge that it held. A relaxation stops, often at its first step in the second functional, once it is predicted to gain under 4 meV more in the first or 8 meV in the second, and that gain is counted. One that runs out of steps may have up to 50 meV left. The size correction (after Kumagai and Oba) uses a static permittivity of 23 to 141 by axis, from our DFT code's perturbation theory with r²SCAN. That functional gives this crystal a direct gap of only 0.33 eV, so the permittivity is a rough one, from a coarse k-mesh that avoids the points of high symmetry.", "Aligned by the mean electrostatic potential, HSE06's valence-band top lies 0.06 eV below r²SCAN+rVV10's, and its conduction-band bottom 0.08 eV above r²SCAN+rVV10's, whose gap is 0.26 eV with the supercell's settings. Spin–orbit coupling is left out, and may narrow that gap by up to a few tenths of an eV. The chemical potentials are bounded by the crystal's competing phases, calculated in our DFT code with r²SCAN+rVV10 at 0 K. Any lower form of its own formula is ignored. These energies put the crystal 17 meV per atom above its competing phases of other formulas, which is within the functional's error, so it is taken as level with them, which narrows the chemical potentials' range or fixes them.", "p-type limit: −0.11 eV, counted from the valence-band top into the gap, and so inside the band. Only with the Fermi level there would Sb on Ge (+) cost nothing. By HSE06's edges that is too near the edge to tell whether p-type doping is hindered. This is with chemical potentials, counted from the elements at 0 K, of 0.00 eV for Ge, −0.11 eV for Sb and −0.14 eV for Te, in equilibrium with elemental Ge, solid GeSbTe₃ (structure by analogy) and solid GeSb₆Te₁₀ (structure by analogy). The limit depends on how stable solid GeSbTe₃ and solid GeSb₆Te₁₀ really are, for which only a predicted structure was used.", "In that growth, with the Fermi level at the valence-band top, the formation energies, in the order in which the donors would pin it, are 0.11 eV for Sb on Ge (+), 1.04 eV for interstitial Sb (3+), 0.77 eV for interstitial Ge (2+), 1.03 eV for Te on Ge (2+), 1.28 eV for interstitial Sb (2+, spin 1/2), 1.32 eV for the Te vacancy (2+), 2.76 eV for interstitial Ge (4+) and 0.80 eV for Te on Sb (+). Where a defect costs more at a greater charge, by these energies it never takes that charge with the Fermi level in the gap. Sb on Ge (+) has 6 Te at 2.88 to 3.40 Å, where Ge had 6 Te at 2.82 to 3.25 Å.", "n-type limit: 0.67 eV, counted from the conduction-band bottom into the gap. With the Fermi level there, Ge on Sb (−) costs nothing. This is in the same growth. The limit depends on how stable solid GeSbTe₃ and solid GeSb₆Te₁₀ really are, for which only a predicted structure was used.", "In that growth, with the Fermi level at the conduction-band bottom, the formation energies, in the order in which the acceptors would pin it, are −0.67 eV for Ge on Sb (−), −1.90 eV for the Sb vacancy (3−), −1.24 eV for the Te vacancy (3−, spin 1/2), −0.28 eV for Sb on Te (−), −0.53 eV for Ge on Te (2−), −0.46 eV for the Te vacancy (2−), −0.33 eV for the Ge vacancy (2−), 0.34 eV for the Ge vacancy (−, spin 1/2), 0.88 eV for interstitial Te (2−) and 1.28 eV for interstitial Te (−, spin 1/2). Ge on Sb (−) has 6 Te at 2.87 to 3.09 Å, where Sb had 6 Te at 3.00 to 3.15 Å.", "Interstitial Sb (5+), interstitial Sb (4+), interstitial Ge (3+), Sb on Ge (3+), Sb on Ge (2+) and Ge on Sb (+) are left out, since each doesn't hold that charge here, and takes electrons from the valence band or from distant atoms. Whether a defect holds a charge was tested only in PBEsol or r²SCAN, so a state that is left out might be held with the Fermi level between r²SCAN's band edge and HSE06's. The p-type limit lies beyond r²SCAN's own band edge, so such a state could pin the Fermi level sooner. A hole or an electron in a wide orbital that is made of a band's own states is taken to move with that band's edge from r²SCAN to HSE06. The formation energies above include that change, which is 0.12 eV for the Te vacancy (2+), 0.12 eV for interstitial Ge (4+), 0.12 eV for the Te vacancy (2−), 0.06 eV for the Te vacancy (3−, spin 1/2) and 0.06 eV for the Ge vacancy (−, spin 1/2).", "The remaining notes are on the crystal's structure and ground state.", "The crystal's relaxation moved far from the starting structure.", "Another structure of this formula, one from Alexandria in space group R-3m, lies 9 meV per atom below the crystal."]}, "run_times": {"this_property": ["Our DFT code, r²SCAN single point, 2 runs (7 atoms): 5 s (49 k-points) and 11 s (196 k-points) on 4 vCPUs (AMD EPYC).", "Our DFT code, r²SCAN single point with band energies, 7 runs (7 atoms): from 9 s (100 k-points, bands at 4 k-points) to 18 s (121 k-points, bands at 88 k-points) on 4 vCPUs (AMD EPYC), summing to 84 s.", "Our DFT code, HSE06 single point with band energies, 2 runs (7 atoms, 100 k-points): 30 min (bands at 3 k-points) and 34 min (bands at 5 k-points) on 16 vCPUs (AMD EPYC).", "Our DFT code, r²SCAN DFPT permittivity and Born charges with their ground state (7 atoms, 49 k-points): 7.0 min on 4 vCPUs (AMD EPYC).", "Our DFT code, r²SCAN DFPT Γ-point phonons with their ground state (7 atoms, 49 k-points): 7.3 min on 16 vCPUs (AMD EPYC).", "pydefect, finite-size charge corrections, 59 runs: 2 to 3 s each on 4 vCPUs, summing to 2.8 min.", "Its runs, timed or not, include those on the perfect crystal, and any on an element, but not those behind its hull of competing phases."]}}